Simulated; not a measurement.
{"formula": "LaNiAgGe2", "space_group": "I-4m2", "property": "electric field gradients and quadrupole couplings", "method": {"name": "r²SCAN", "program": "our DFT code", "known_error": "In our tests on 74 crystals, 83 quadrupole couplings of various elements lay typically 10% from the measured ones, and within 25% four times in five, though small ones can be far off."}, "notes": ["The gradients are for atoms at rest. Vzz is the tensor's principal value of largest size. A coupling is the size of eQVzz/h, for the isotope's tabulated quadrupole moment Q (Stone, IAEA, INDC(NDS)-0833, 2021).", "The gradient at Ni is less sure than the known error says. In our repeats of gradients over 0.3 × 10²¹ V/m² that passed our other checks, our DFT code's and VASP's sizes differed by over a quarter at 17 of 48 sites of Ni and 12 of 44 of Ir, against 4% of all others."], "caution": "Some of these results are doubtful; see the notes after them.", "structure": {"cell": {"a": 4.306, "c": 10.298}, "sites": [["La", "2a", 0, 0, 0], ["Ni", "2c", 0, 0.5, 0.25], ["Ag", "2d", 0, 0.5, 0.75], ["Ge", "4e", 0, 0, 0.3774]], "relaxed_in": "r²SCAN", "starting_structure": "a guess, made by putting other elements into a known structure and scaling its cell"}, "values": {"sites": {"La": {"Vzz_1e21_V_per_m2": 1.66, "asymmetry": 0.0, "Vzz_axis": "along c", "isotope": "139La", "quadrupole_coupling_size_MHz": 8.25, "highest_NQR_line_MHz": 1.77}, "Ni": {"Vzz_1e21_V_per_m2": 0.52, "asymmetry": 0.0, "isotope": "61Ni", "quadrupole_coupling_size_MHz": 2.04, "highest_NQR_line_MHz": 1.02}, "Ag": {"Vzz_1e21_V_per_m2": 0.15, "asymmetry": 0.0}, "Ge": {"Vzz_1e21_V_per_m2": 7.1, "asymmetry": 0.3, "isotope": "73Ge", "quadrupole_coupling_size_MHz": 33.7, "highest_NQR_line_MHz": 5.57}}}, "ground_state": {"method": "r²SCAN", "program": "our DFT code", "energy_above_hull_meV_per_atom": 125, "magnetic_order": "none"}, "notes_on_the_results": {"notes": ["At Ni, Ag and Ge, a coarser mesh of k-points may change the gradient by up to a quarter, or by 0.04 × 10²¹ V/m² where it is small."]}, "run_times": {"this_property": ["Our DFT code, r²SCAN single point with electric field gradients, 2 runs (5 atoms): 42 s (2,025 k-points) and 65 s (4,096 k-points) on 4 vCPUs (AMD EPYC)."]}}